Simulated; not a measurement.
{"formula": "Cs2PtCl3F", "space_group": "Amm2", "property": "orbital make-up of the electronic states", "method": {"name": "r²SCAN+rVV10, with Löwdin's projections of the states", "program": "our DFT code", "known_error": "In our tests on 61 crystals, our DFT code and VASP agreed within 0.05 eV on a centre and 1 point on a share nine times in ten, but another choice of orbitals often changes a share by 10 to 60% of itself, and typically moves a centre by 0.1 eV, or by 0.3 for an early metal's d and 0.7 for a metal's p."}, "notes": ["Our DFT code projects the states on free atoms' orbitals, made orthogonal by Löwdin's method, and our own script averages over energy, so counts and shares are approximate.", "A shell's centre is the mean energy of the middle 80% of its filled states, over all its element's atoms, and its marks are the means around their 10% and 90% points. Its count includes its share of the bonds, so a formally empty shell has one too.", "What a shell has below the lowest energy that is counted, as in the 2s bands of N, O and F, is left out, so its count can be short.", "Energies are from the valence-band top, and states are counted down to −12 eV, or −17 for Cs 5p. A shell may have gaps between its marks, so its centre is a mean and needn't be a level. Weight in a distant band can pull a mark far out, and the centre too.", "The shares of the highest filled and the lowest empty state are means over any states that are degenerate with them. Those within 0.3 eV can differ, since a flatter band nearby can outweigh that state.", "The rest of the states lies in shells that aren't named, such as most elements' outer s, or in no orbital, as between the atoms. Most metals' empty p shells aren't projected on, so their neighbours' counts and shares take in part of that weight.", "The empty d shell of Cs isn't projected on, so the other atoms' shares take in part of that weight.", "These states are calculated without spin–orbit coupling, which would split Cs 5p and Pt 5d.", "The remaining notes are on the crystal's structure and ground state.", "In our tests on compounds of Rh, Ir, Pd, Pt or Au with oxygen or a halogen, the gap in r²SCAN+rVV10 was typically 30 to 50% narrower than HSE06's, which may itself be too wide.", "With spin–orbit coupling a gap in r²SCAN+rVV10 is usually too narrow, so it needn't be nearer the real one than the gap without."], "values": {"filled_shells": {"Cs 5p": {"electrons_per_atom": 6.0, "centre_eV": -7.07, "lower_mark_eV": -7.4, "upper_mark_eV": -6.3}, "Pt 5d": {"electrons_per_atom": 8.5, "centre_eV": -1.41, "lower_mark_eV": -4.8, "upper_mark_eV": -0.1}, "Cl 3p": {"electrons_per_atom": 5.5, "centre_eV": -2.67, "lower_mark_eV": -4.7, "upper_mark_eV": -0.8}, "F 2p": {"electrons_per_atom": 5.7, "centre_eV": -3.89, "lower_mark_eV": -5.7, "upper_mark_eV": -2.0}}, "shares_within_0.3_eV_of_the_valence_band_top_percent": {"Pt 5d": 65, "Cl 3p": 28, "F 2p": 4, "the rest": 3}, "shares_within_0.3_eV_of_the_conduction_band_bottom_percent": {"Pt 5d": 50, "Cl 3p": 33, "F 2p": 7, "the rest": 10}, "shares_of_the_highest_filled_state_percent": {"Pt 5d": 61, "Cl 3p": 38, "the rest": 1}, "shares_of_the_lowest_empty_state_percent": {"Pt 5d": 50, "Cl 3p": 32, "F 2p": 6, "the rest": 12}}, "structure": {"cell": {"a": 4.439, "b": 9.257, "c": 10.671}, "sites": [["Cs", "4d", 0, 0.2166, 0], ["Pt", "2b", 0.5, 0, 0.252], ["Cl", "2b", 0.5, 0, 0.4654], ["Cl", "4e", 0.5, 0.2497, 0.2478], ["F", "2b", 0.5, 0, 0.0621]], "relaxed_in": "r²SCAN+rVV10", "starting_structure": "a calculated one from the Open Quantum Materials Database"}, "ground_state": {"method": "r²SCAN+rVV10", "program": "our DFT code", "energy_above_hull_meV_per_atom": 54, "magnetic_order": "none"}, "notes_on_the_results": {"notes": ["The highest energy at which Cs 5p holds most of the states is −6.72 eV, and the next band begins 1.10 eV above that."]}, "run_times": {"this_property": ["Our DFT code, r²SCAN+rVV10 single point with density of states (7 atoms, 96 k-points, 832-point k-mesh for the density of states): 24 s on 16 vCPUs (Intel Xeon)."]}}